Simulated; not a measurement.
{"formula": "Ga3AsSe3", "space_group": "Cm", "property": "electric field gradients and quadrupole couplings", "method": {"name": "r²SCAN+rVV10", "program": "dft", "known_error": "In our tests on 74 crystals, 83 quadrupole couplings of various elements lay typically 10% from the measured ones, and within 25% four times in five, though small ones can be far off."}, "notes": ["The gradients are for atoms at rest. Vzz is the tensor's principal value of largest size. A coupling is the size of eQVzz/h, for the isotope's tabulated quadrupole moment Q (Stone, IAEA, INDC(NDS)-0833, 2021). A site's number counts its element's sites in the structure's order."], "caution": "Some of these results are doubtful; see the notes after them.", "structure": {"cell": {"a": 12.975, "b": 3.88, "c": 6.787, "beta": 99.2}, "sites": [["Ga", "2a", 0, 0, 0], ["Ga", "2a", 0.2313, 0, 0.7664], ["Ga", "2a", 0.4937, 0, 0.5056], ["As", "2a", 0.4231, 0, 0.8157], ["Se", "2a", 0.1821, 0, 0.0816], ["Se", "2a", 0.6821, 0, 0.5427], ["Se", "2a", 0.9213, 0, 0.3095]], "relaxed_in": "r²SCAN+rVV10", "starting_structure": "a calculated one, made by putting other elements into a structure from the Materials Project or the Crystallography Open Database and relaxing it with the learned potential PET-OMat"}, "values": {"sites": {"Ga1": {"Vzz_1e21_V_per_m2": 6.09, "asymmetry": 0.62, "isotope": "69Ga", "quadrupole_coupling_size_MHz": 25.2, "highest_NQR_line_MHz": 13.4}, "Ga2": {"Vzz_1e21_V_per_m2": -5.72, "asymmetry": 0.32, "isotope": "69Ga", "quadrupole_coupling_size_MHz": 23.7, "highest_NQR_line_MHz": 12.0}, "Ga3": {"Vzz_1e21_V_per_m2": -3.7, "asymmetry": 0.37, "isotope": "69Ga", "quadrupole_coupling_size_MHz": 15.3, "highest_NQR_line_MHz": 7.82}, "As": {"Vzz_1e21_V_per_m2": 3.61, "asymmetry": 0.88, "Vzz_axis": "at 13° to its shortest bond (to Ga)", "isotope": "75As", "quadrupole_coupling_size_MHz": 27.2, "highest_NQR_line_MHz": 15.2}, "Se1": {"Vzz_1e21_V_per_m2": -36.2, "asymmetry": 0.32}, "Se2": {"Vzz_1e21_V_per_m2": -16.5, "asymmetry": 0.07}, "Se3": {"Vzz_1e21_V_per_m2": -18.6, "asymmetry": 0.2}}}, "ground_state": {"method": "r²SCAN+rVV10", "program": "dft", "energy_above_hull_meV_per_atom": 10, "magnetic_order": "none"}, "notes_on_the_results": {"notes": ["By Löwdin's projections, As's p orbital along the axis of Vzz holds 1.19 electrons, and the two across it 1.23 each on average. These counts move charge from anions to cations, so they compare only between sites with like neighbours, and to about 0.03 electron. In our tests an imbalance of under 0.2 electron followed the gradient poorly.", "Where the asymmetry is near 1, Vzz's sign and axis say little.", "The remaining notes are on the crystal's structure and ground state.", "At its size, the gap in r²SCAN+rVV10 is typically 20 to 40% too narrow, by our tests, and can be under half the real one."]}, "run_times": {"this_property": ["r²SCAN+rVV10 single point with electric field gradients (7 atoms, 240 k-points): 29 s on 4 vCPUs (AMD EPYC).", "r²SCAN+rVV10 single point (7 atoms, 240 k-points): 37 s on 4 vCPUs (AMD EPYC).", "Together these used 4.4 vCPU-minutes."]}}